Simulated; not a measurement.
{"formula": "Sr3RhC4", "space_group": "C2/m", "property": "electric field gradients and quadrupole couplings", "method": {"name": "r²SCAN", "program": "dft", "known_error": "In our tests on 74 crystals, 83 quadrupole couplings of various elements lay typically 10% from the measured ones, and within 25% four times in five, though small ones can be far off."}, "notes": ["The gradients are for atoms at rest. Vzz is the tensor's principal value of largest size. A coupling is the size of eQVzz/h, for the isotope's tabulated quadrupole moment Q (Stone, IAEA, INDC(NDS)-0833, 2021). A site's number counts its element's sites in the structure's order."], "caution": "Some of these results are doubtful; see the notes after them.", "values": {"sites": {"Sr1": {"Vzz_1e21_V_per_m2": 17.1, "asymmetry": 0.17, "Vzz_axis": "at 65° to its shortest bond (to C)", "isotope": "87Sr", "quadrupole_coupling_size_MHz": 126, "highest_NQR_line_MHz": 21.0}, "Sr2": {"Vzz_1e21_V_per_m2": -3.84, "asymmetry": 0.88, "Vzz_axis": "at 41° to its shortest bond (to C)", "isotope": "87Sr", "quadrupole_coupling_size_MHz": 28.3, "highest_NQR_line_MHz": 4.42}, "Rh": {"Vzz_1e21_V_per_m2": -22.9, "asymmetry": 0.26}, "C1": {"Vzz_1e21_V_per_m2": -4.78, "asymmetry": 0.01}, "C2": {"Vzz_1e21_V_per_m2": -5.61, "asymmetry": 0.09}}}, "structure": {"cell": {"a": 17.401, "b": 3.968, "c": 4.37, "beta": 96.85}, "sites": [["Sr", "2a", 0, 0, 0], ["Sr", "4i", 0.1739, 0, 0.7208], ["Rh", "2d", 0, 0.5, 0.5], ["C", "4i", 0.3301, 0, 0.7577], ["C", "4i", 0.3985, 0, 0.6713]], "relaxed_in": "r²SCAN", "starting_structure": "a calculated one from the Alexandria database"}, "ground_state": {"method": "r²SCAN", "program": "dft", "energy_above_hull_meV_per_atom": 0, "magnetic_order": "none"}, "notes_on_the_results": {"notes": ["At Rh, C1 and C2, a coarser mesh of k-points may change the gradient by up to a quarter, or by 0.04 × 10²¹ V/m² where it is small.", "Where the asymmetry is near 1, Vzz's sign and axis say little."]}, "run_times": {"this_property": ["r²SCAN single point with electric field gradients, 2 runs (8 atoms): 9 s (1,296 k-points) and 24 s (2,880 k-points) on 16 vCPUs (AMD EPYC)."]}}